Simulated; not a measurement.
{"formula": "Nb5Si3", "space_group": "I4/mcm", "property": "an error bar on a formation energy", "method": {"name": "BEEF-vdW's ensemble, starting from the crystal as relaxed in r²SCAN", "program": "VASP 6.6.1", "settings": {"compare": "elements"}, "run_in": "BEEF-vdW", "as_run": ["Energies in BEEF-vdW, by VASP. Each spread is one standard deviation over its ensemble of functionals, with the structures and densities held.", "The crystal was relaxed again in BEEF-vdW, without spin, as its ground state had no moments, and its volume grew by 0.7%."], "by_quantity": ["formation energy: BEEF-vdW, with its ensemble's spread"], "in_general": "The crystal, its elements and competing phases are relaxed in BEEF-vdW, which has an ensemble of variants (Wellendorff et al., 2012). All variants are GGAs with the same dispersion, so their spread misses shared errors. Of our 124 nonmagnetic compounds, 65% had a measured enthalpy within one spread. BEEF-vdW's formation enthalpies averaged 0.18 eV per atom too shallow for insulators, 0.12 for carbides, nitrides and borides, and about right for intermetallics. VASP gives the energies, their parts, forces and stresses, and ASE makes the ensemble's members from the parts. Our own scripts step the structures to their minima, take differences between phases, and work out the members' spread and shares."}, "notes": ["Energies in BEEF-vdW, by VASP. Each spread is one standard deviation over its ensemble of functionals, with the structures and densities held.", "It wasn't set against any competing phase."], "structure": {"cell": {"a": 6.586, "c": 11.882}, "sites": [["Nb", "4c", 0, 0, 0], ["Nb", "16l", 0.1665, 0.6665, 0.1487], ["Si", "4a", 0, 0, 0.25], ["Si", "8h", 0.3713, 0.8713, 0]], "relaxed_in": "r²SCAN", "starting_structure": "a measured one from the Crystallography Open Database"}, "values": {"formation_energy_in_BEEF-vdW_in_eV_per_atom": -0.686, "spread_of_the_formation_energy_over_BEEF-vdW's_ensemble_in_eV_per_atom": 0.168}, "notes_on_the_results": {"notes": ["The crystal was relaxed again in BEEF-vdW, without spin, as its ground state had no moments, and its volume grew by 0.7%.", "Formation energy: −0.686 eV per atom, with a spread of 0.168, from bcc Nb (space group Im-3m) and Si (space group Fd-3m)."], "on_the_method": {"uncertainty_of_the_calculation": {"formation energy": "0.17 eV per atom"}}}, "run_times": {"this_calculation": ["VASP, BEEF-vdW single point, 2 runs (16 atoms): 41 s (16 k-points, light settings) and 2.2 min (200 k-points) on 32 vCPUs.", "The learned potential PET-OMat, finite-difference Hessian to precondition DFT's relaxation, 2 runs (16 atoms): 9 to 11 s each on 4 vCPUs (AMD EPYC).", "VASP, BEEF-vdW relaxation, 2 runs (16 atoms, 3 steps): 3.2 min (75 k-points) and 5.2 min (200 k-points) on 32 vCPUs.", "VASP, BEEF-vdW single point with its error ensemble (16 atoms, 200 k-points): 2.1 min on 32 vCPUs (AMD EPYC).", "VASP, BEEF-vdW single point with its error ensemble, 2 runs: 22 s (1 atom, 19×19×19 k-mesh) and 25 s (2 atoms, 8×8×8 k-mesh) on 16 vCPUs (AMD EPYC).", "Together these used 7.4 vCPU-hours."]}}